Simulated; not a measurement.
{"series": "Thermal ALD on ScSi(010) from ScCp3", "what_changes": "the co-reactant", "about": "These values are gathered from the members' own records, and the series may have further members that aren't given here. A pair of members is compared in the methods that have both. The methods disagree on it if two put it in opposite orders, each by more than any stated margin, and it's otherwise too close to tell if one is within that margin. Signs are counted likewise. A percentage is null where the mean size is within the margin. Agreement between methods doesn't show that they're right.", "quantities": [{"quantity": "the lowest temperature at which the film grows, limited or not, in K"}, {"quantity": "the width of the film's window of self-limited growth up to 400 °C, in K (25 for each temperature in it)", "methods_and_checks": ["Our own mean-field simulations of thermal ALD on one face of the film, every 25 °C from 50 to 650 °C, with rate constants from plane-wave DFT: rev-vdW-DF2's structures and vibrations, and each functional's single points. Doses are 10 Pa of the precursor for 2 s and 100 Pa of each co-reactant for 10 s. optB88-vdW is close kin to rev-vdW-DF2, and RPBE has no dispersion, which can give a molecule a false barrier to landing. The model has only the film's own surface and buries free carbon only where a quantity says so, so it can miss the decomposition that ends a real window. It assumes that by-products never return, so that an uphill cycle can run, that a dose of Si or B limits itself, and that just one layer of a compound film can react in a cycle, and mixes freely. It also assumes that H and a co-reactant's own species don't crowd the precursor's, though in DFT's layers they do. Many windows rest on that, so a note gives rev-vdW-DF2's value with shared crowding where it differs. Each cycle has its own list of steps, whose choice can change a carbon-bearing precursor's growth hundreds of times, and decide whether there is any. A full layer can jam, since a step's products need their whole size in it, which can give a false lack of growth. Growth can be very sensitive to those sizes: making one residue 7% smaller cut one cycle's a hundredfold, and giving fragments that differ only in H their own sizes, in place of one, moved some onsets by over 200 K, in several functionals alike. Growth counts as the film's where it's near its composition, the precursor doesn't go on depositing with its residues, and no one foreign solid stays favoured, with over one atom a nm² of its foreign elements on the face, through all the doses (in unlimited growth, the precursor's) of the last cycle, or of most of the last ones where they swing. One usually is after some dose, so a real film may be impure. Growth doesn't count as self-limited where a longer dose of the precursor, or of a co-reactant with Al or Zn, was found to raise the deposit steeply, to several layers. All four functionals put every checked deposition from a halide, a carbonyl or RuO4 too far uphill, by about half of its enthalpy's mean size, so a lack of growth, or etching, may be false even where they agree. This model missed our pass mark against published processes (70% of each outcome right, and temperatures within 50 K, better than guessing their median and 75% in order). So did an earlier version, whose cases guided its changes. It ran at its own doses, on flat faces, and is fitted to no case, but wasn't built blind to any. Growth counted, self-limited or not, at any temperature that the paper tried, unless one foreign solid stayed favoured. The figures are rev-vdW-DF2's. Its new cases are too few for a pass. Of 6 processes that grew the metal, it grew it in 3, but all of those are just old cases with one more dose. In 6 that grew an oxide or a nitride, it grew no metal, but nothing else either. For 7 precursors, its temperatures of decomposition were a mean 219 K from the published ones (42% of the absolute temperature; +162 K with its sign), or 120 K (23%; +40 K) if their carbon can become graphite, against 85 K for guessing their median. Many of the published ones are only upper bounds, and one is disputed. On the old cases, which are no test of the changes, it grew the metal in 19 of the 24 that did (RPBE in 4, and rev-vdW-DF2 in 2 if every adsorbate crowds every other), and wrongly in 3 of the 11 that didn't. It was off by 78 K (16%; +58 K) in 18 lowest reported temperatures of growth, against 47 K for guessing, and by 267 K (50%; +255 K) in 8 of decomposition, or 126 K (24%; +37 K) with graphite, against 86 K. Temperatures outside 50 to 650 °C count as those ends, and without graphite 9 of the 15 precursors didn't decompose below 650 °C. Most of the processes that grew the metal burn the ligands of Ru, Rh or Ir, and none confirms the model's growth from a chloride, or of a silicide or an aluminide. The model also missed our pass mark on published processes for Co, Cu, Ni, Pt, W and four nitrides, with no silicide or aluminide among them. They were listed beforehand, but the model was then changed after runs on closely related cycles, and a few weren't calculated. In rev-vdW-DF2 it grew the metal in 13 of 15 that did (7 if every adsorbate crowds every other, and 4 in RPBE), though two of those were only a Cu precursor's own decomposition. The count stayed at 13 until more of nitrogen's steps were added, which made it 14, but that came after these results had been seen, so the gain is no test. It grew the metal in just 2 of 12 more that had been set aside as poorer tests. It grew a conducting nitride in 2 of 10 that did, and only from 450 °C. Of 28 that gave an oxide, another nitride or nothing, it wrongly grew the conductor in 11 (4 with that crowding), and nothing in 14. With O₂ or O₃ as the only co-reactant, all 12 processes of Co, Cu, Ni and W really gave oxides, but it gave the metal in 7. It was off by a mean 122 K (23% of the absolute temperature; +89 K with its sign) in 11 lowest reported temperatures of growth, most of all on the nitrides, against 79 K for guessing their median. In 11 temperatures of decomposition, many only bounds and none on Cu or Ni, it was off by 264 K (51%; +264 K), or 135 K (26%; +84 K) with graphite, against 66 K. Those figures count as 650 °C the 2 that didn't grow below that, and the 7 that didn't decompose (1 with graphite)."], "members": [{"member": "Si2Cl6 and then H2", "note": "As the precursor lands, a ligand already lets go of much of its hold on the metal, so its binding includes that, and its first barriers aren't those of the whole molecule. Whether a search finds such a form is partly chance, and can make similar precursors' binding differ by over 2 eV. The precursor's carbon has no sink in the model's main runs, so any that stays shuts the face, and limits the growth by assumption. A lack of deposition by the precursor alone, or a window's upper end, is therefore no sign that it's stable. In the other limit, if its carbon can also become graphite with no barrier, which may be too easy, the precursor alone first goes on depositing at 425 °C in rev-vdW-DF2. Only bare C atoms and chains become graphite, so any other fragments can jam the face, and delay that by over 100 K. ", "rev-vdW-DF2": 0.0, "r²SCAN+rVV10": 0.0, "optB88-vdW": 0.0, "RPBE": 0.0}, {"member": "Si2H6", "note": "As the precursor lands, a ligand already lets go of much of its hold on the metal, so its binding includes that, and its first barriers aren't those of the whole molecule. Whether a search finds such a form is partly chance, and can make similar precursors' binding differ by over 2 eV. The precursor's carbon has no sink in the model's main runs, so any that stays shuts the face, and limits the growth by assumption. A lack of deposition by the precursor alone, or a window's upper end, is therefore no sign that it's stable. In the other limit, if its carbon can also become graphite with no barrier, which may be too easy, the precursor alone first goes on depositing at 425 °C in rev-vdW-DF2. Only bare C atoms and chains become graphite, so any other fragments can jam the face, and delay that by over 100 K.", "rev-vdW-DF2": 0.0, "r²SCAN+rVV10": 0.0, "optB88-vdW": 0.0, "RPBE": 0.0}, {"member": "Si3H8", "note": "As the precursor lands, a ligand already lets go of much of its hold on the metal, so its binding includes that, and its first barriers aren't those of the whole molecule. Whether a search finds such a form is partly chance, and can make similar precursors' binding differ by over 2 eV. The precursor's carbon has no sink in the model's main runs, so any that stays shuts the face, and limits the growth by assumption. A lack of deposition by the precursor alone, or a window's upper end, is therefore no sign that it's stable. In the other limit, if its carbon can also become graphite with no barrier, which may be too easy, the precursor alone first goes on depositing at 425 °C in rev-vdW-DF2. Only bare C atoms and chains become graphite, so any other fragments can jam the face, and delay that by over 100 K.", "rev-vdW-DF2": 0.0, "r²SCAN+rVV10": 0.0, "optB88-vdW": 0.0, "RPBE": 0.0}, {"member": "SiCl4 and then H2", "note": "As the precursor lands, a ligand already lets go of much of its hold on the metal, so its binding includes that, and its first barriers aren't those of the whole molecule. Whether a search finds such a form is partly chance, and can make similar precursors' binding differ by over 2 eV. The precursor's carbon has no sink in the model's main runs, so any that stays shuts the face, and limits the growth by assumption. A lack of deposition by the precursor alone, or a window's upper end, is therefore no sign that it's stable. In the other limit, if its carbon can also become graphite with no barrier, which may be too easy, the precursor alone first goes on depositing at 425 °C in rev-vdW-DF2. Only bare C atoms and chains become graphite, so any other fragments can jam the face, and delay that by over 100 K. Near or below the simulated amounts of Cl*, DFT's layers rebuild the face or react, so their saturation is unsure, and a real face may go on reacting.", "rev-vdW-DF2": 0.0, "r²SCAN+rVV10": 0.0, "optB88-vdW": 0.0, "RPBE": 0.0}, {"member": "SiH2Cl2", "note": "As the precursor lands, a ligand already lets go of much of its hold on the metal, so its binding includes that, and its first barriers aren't those of the whole molecule. Whether a search finds such a form is partly chance, and can make similar precursors' binding differ by over 2 eV. The precursor's carbon has no sink in the model's main runs, so any that stays shuts the face, and limits the growth by assumption. A lack of deposition by the precursor alone, or a window's upper end, is therefore no sign that it's stable. In the other limit, if its carbon can also become graphite with no barrier, which may be too easy, the precursor alone first goes on depositing at 425 °C in rev-vdW-DF2. Only bare C atoms and chains become graphite, so any other fragments can jam the face, and delay that by over 100 K.", "rev-vdW-DF2": 0.0, "r²SCAN+rVV10": 0.0, "optB88-vdW": 0.0, "RPBE": 0.0}, {"member": "SiH2I2", "note": "As the precursor lands, a ligand already lets go of much of its hold on the metal, so its binding includes that, and its first barriers aren't those of the whole molecule. Whether a search finds such a form is partly chance, and can make similar precursors' binding differ by over 2 eV. The precursor's carbon has no sink in the model's main runs, so any that stays shuts the face, and limits the growth by assumption. A lack of deposition by the precursor alone, or a window's upper end, is therefore no sign that it's stable. In the other limit, if its carbon can also become graphite with no barrier, which may be too easy, the precursor alone first goes on depositing at 425 °C in rev-vdW-DF2. Only bare C atoms and chains become graphite, so any other fragments can jam the face, and delay that by over 100 K. ", "rev-vdW-DF2": 0.0, "r²SCAN+rVV10": 0.0, "optB88-vdW": 0.0, "RPBE": 0.0}, {"member": "SiH3CH3", "note": "As the precursor lands, a ligand already lets go of much of its hold on the metal, so its binding includes that, and its first barriers aren't those of the whole molecule. Whether a search finds such a form is partly chance, and can make similar precursors' binding differ by over 2 eV. The precursor's carbon has no sink in the model's main runs, so any that stays shuts the face, and limits the growth by assumption. A lack of deposition by the precursor alone, or a window's upper end, is therefore no sign that it's stable. In the other limit, if its carbon can also become graphite with no barrier, which may be too easy, the precursor alone first goes on depositing at 425 °C in rev-vdW-DF2. Only bare C atoms and chains become graphite, so any other fragments can jam the face, and delay that by over 100 K.", "rev-vdW-DF2": 0.0, "r²SCAN+rVV10": 0.0, "optB88-vdW": 0.0, "RPBE": 0.0}, {"member": "SiH3Cl", "note": "As the precursor lands, a ligand already lets go of much of its hold on the metal, so its binding includes that, and its first barriers aren't those of the whole molecule. Whether a search finds such a form is partly chance, and can make similar precursors' binding differ by over 2 eV. The precursor's carbon has no sink in the model's main runs, so any that stays shuts the face, and limits the growth by assumption. A lack of deposition by the precursor alone, or a window's upper end, is therefore no sign that it's stable. In the other limit, if its carbon can also become graphite with no barrier, which may be too easy, the precursor alone first goes on depositing at 425 °C in rev-vdW-DF2. Only bare C atoms and chains become graphite, so any other fragments can jam the face, and delay that by over 100 K.", "rev-vdW-DF2": 0.0, "r²SCAN+rVV10": 0.0, "optB88-vdW": 0.0, "RPBE": 0.0}, {"member": "SiH3N(CH3)2", "note": "As the precursor lands, a ligand already lets go of much of its hold on the metal, so its binding includes that, and its first barriers aren't those of the whole molecule. Whether a search finds such a form is partly chance, and can make similar precursors' binding differ by over 2 eV. The precursor's carbon has no sink in the model's main runs, so any that stays shuts the face, and limits the growth by assumption. A lack of deposition by the precursor alone, or a window's upper end, is therefore no sign that it's stable. In the other limit, if its carbon can also become graphite with no barrier, which may be too easy, the precursor alone first goes on depositing at 425 °C in rev-vdW-DF2. Only bare C atoms and chains become graphite, so any other fragments can jam the face, and delay that by over 100 K.", "rev-vdW-DF2": 0.0, "r²SCAN+rVV10": 0.0, "optB88-vdW": 0.0, "RPBE": 0.0}, {"member": "SiH4", "note": "As the precursor lands, a ligand already lets go of much of its hold on the metal, so its binding includes that, and its first barriers aren't those of the whole molecule. Whether a search finds such a form is partly chance, and can make similar precursors' binding differ by over 2 eV. The precursor's carbon has no sink in the model's main runs, so any that stays shuts the face, and limits the growth by assumption. A lack of deposition by the precursor alone, or a window's upper end, is therefore no sign that it's stable. In the other limit, if its carbon can also become graphite with no barrier, which may be too easy, the precursor alone first goes on depositing at 425 °C in rev-vdW-DF2. Only bare C atoms and chains become graphite, so any other fragments can jam the face, and delay that by over 100 K.", "rev-vdW-DF2": 0.0, "r²SCAN+rVV10": 0.0, "optB88-vdW": 0.0, "RPBE": 0.0}, {"member": "SiH4 and then H2", "note": "As the precursor lands, a ligand already lets go of much of its hold on the metal, so its binding includes that, and its first barriers aren't those of the whole molecule. Whether a search finds such a form is partly chance, and can make similar precursors' binding differ by over 2 eV. The precursor's carbon has no sink in the model's main runs, so any that stays shuts the face, and limits the growth by assumption. A lack of deposition by the precursor alone, or a window's upper end, is therefore no sign that it's stable. In the other limit, if its carbon can also become graphite with no barrier, which may be too easy, the precursor alone first goes on depositing at 425 °C in rev-vdW-DF2. Only bare C atoms and chains become graphite, so any other fragments can jam the face, and delay that by over 100 K.", "rev-vdW-DF2": 0.0, "r²SCAN+rVV10": 0.0, "optB88-vdW": 0.0, "RPBE": 0.0}, {"member": "SiHCl3 and then H2", "note": "As the precursor lands, a ligand already lets go of much of its hold on the metal, so its binding includes that, and its first barriers aren't those of the whole molecule. Whether a search finds such a form is partly chance, and can make similar precursors' binding differ by over 2 eV. The precursor's carbon has no sink in the model's main runs, so any that stays shuts the face, and limits the growth by assumption. A lack of deposition by the precursor alone, or a window's upper end, is therefore no sign that it's stable. In the other limit, if its carbon can also become graphite with no barrier, which may be too easy, the precursor alone first goes on depositing at 425 °C in rev-vdW-DF2. Only bare C atoms and chains become graphite, so any other fragments can jam the face, and delay that by over 100 K. ", "rev-vdW-DF2": 0.0, "r²SCAN+rVV10": 0.0, "optB88-vdW": 0.0, "RPBE": 0.0}]}]}